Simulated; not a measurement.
{"formula": "HgPbP14", "space_group": "Pnma", "property": "point defect", "of": {"defect": "C on P's site", "site": ["P", "4c", 0.0887, 0.25, 0.3936]}, "method": {"name": "r²SCAN supercell at one k-point, searched from several starting structures in PBEsol, corrected for its size, and set against HSE06's band edges", "program": "VASP 6.6.1, with our DFT code for the band edges and the permittivity, and pydefect 0.10.1 for the correction", "known_error": "Twenty-four acceptors' levels were 0.26 eV from measured ones on average, and mostly too deep; formation energies were 0.5 eV off for Schottky and Frenkel pairs, nearly all in halides, and a like calculation of neutral oxygen vacancies was 0.8 eV off."}, "notes": ["Charges from +1 to −1 were calculated, in a supercell of 64 atoms whose images lie 9.9 Å apart. There, at one mean-value k-point, away from Γ, VASP relaxed ten defect structures with PBEsol, and then, with r²SCAN, the best at each charge that the defect held. A relaxation stops, often at its first step in the second functional, once it is predicted to gain under 4 meV more in the first or 8 meV in the second, and that gain is counted. One that runs out of steps may have up to 50 meV left. The size correction (after Kumagai and Oba) uses a static permittivity of 11.0 to 18.9 by axis. Of three sites it is on the one that is lowest at a charge of −1, by 0.25 and 0.33 eV in PBEsol. Its other charges were started only there, and on another site its levels may differ. Of the nine sites that P has, only three were calculated.", "Only the nearest neighbours are listed, so longer bonds may be left out."], "caution": "Some of these results are doubtful; see the notes after them.", "values": {"host_band_gap_eV": 2.04, "stable_charges": [0, -1], "further_charges_may_be_stable": true, "transition_levels": [{"charges": "0/-1", "above_valence_band_eV": 0.67, "below_conduction_band_eV": 1.37}], "formation_energy_with_fermi_level_at_valence_band_top_eV": {"0": 2.07, "-1": 2.73}, "formation_energy_with_fermi_level_in_mid_gap_eV": 1.71, "growth_for_these_energies": {"favours_the_defect": "most", "chemical_potentials_from_elements_at_0_K_eV": {"C": 0.0, "P": -0.07}, "in_equilibrium_with": ["elemental C", "elemental Hg", "elemental Pb"]}, "unpaired_electrons": {"0": 1, "-1": 0}, "capture_of_a_carrier": {"charge_before": 0, "captures": "electron", "zero_phonon_line_eV": 1.37, "relaxation_energy_eV": 0.23, "mean_phonon_energy_meV": 46, "huang_rhys_factor": 5.0, "classical_barrier_to_nonradiative_capture_eV": 1.42, "emission_peak_if_radiative_eV": 1.14, "emission_width_at_300_K_eV": 0.29}}, "structure": {"cell": {"a": 13.229, "b": 9.874, "c": 11.041}, "sites": [["Hg", "4c", 0.1851, 0.25, -0.0004], ["Pb", "4c", 0.3256, 0.25, 0.5917], ["P", "4c", 0.0279, 0.25, 0.8395], ["P", "4c", 0.0887, 0.25, 0.3936], ["P", "4c", 0.3276, 0.25, 0.8464], ["P", "4c", 0.4502, 0.25, 0.2233], ["P", "8d", 0.0249, 0.5766, 0.8472], ["P", "8d", 0.0799, 0.5784, 0.4107], ["P", "8d", 0.0598, 0.0831, 0.7128], ["P", "8d", 0.1387, 0.0484, 0.1357], ["P", "8d", 0.1788, 0.0771, 0.326]], "relaxed_in": "r²SCAN", "starting_structure": "a measured one from the Crystallography Open Database"}, "ground_state": {"method": "r²SCAN", "program": "our DFT code", "energy_above_hull_meV_per_atom": 0, "magnetic_order": "none"}, "notes_on_the_results": {"notes": ["Aligned by the mean electrostatic potential, HSE06's valence-band top lies 0.27 eV below r²SCAN's, and its conduction-band bottom 0.19 eV above r²SCAN's, whose gap is 1.59 eV with the supercell's settings. These values leave out spin–orbit coupling, which narrows the ground state's gap by 0.03 eV. Unless it is said below, a deep level stays put while those edges move, so its depth changes by that edge's shift.", "At a charge of −1, it has 3 P at 1.78 Å, where P had 3 P at 2.21 to 2.24 Å, and lies 0.5 Å off the site. At a charge of 0, with one unpaired electron and 46% of the atoms' spin on one C, it has 3 P at 1.81 Å, where P had 3 P at 2.21 to 2.24 Å, and lies 0.6 Å off the site. At a charge of +1, it has 3 P at 1.79 Å, where P had 3 P at 2.21 to 2.24 Å, and lies 0.5 Å off the site.", "At a charge of 0 the defect can capture an electron from the conduction-band bottom, which frees 1.37 eV. The atoms then move, by 2.5 amu^½ Å in mass-weighted distance, and give 0.23 eV to phonons, so the emission peaks at 1.14 eV. Of that relaxation, 0.06 eV is the correction for the cell's size, mostly for the ions' polarisation beyond it. The motion and its forces are only those within the cell. By the forces that set off that motion, the phonons' mean energy is 46 meV, and so the Huang–Rhys factor is 5.0. That makes the band 0.24 eV wide at half its height in the cold, and 0.29 eV at 300 K. The two states' parabolas cross 1.4 eV up, which is the classical barrier to capture without light. Any error in HSE06's gap passes into these energies. Stiff modes rule the phonons' mean energy, so the Huang–Rhys factor is a lower bound. In our tests in GaN, this method's emission peaks were 0.15 to 0.9 eV too low.", "The energy at a charge of +1 turns on whether one of its orbitals shifts with a band edge from r²SCAN to HSE06, so neither that nor its levels are settled. Whether a charge more positive than 0 is stable isn't known, since that turns on an energy that this method can't give.", "These numbers aren't settled, and are only for information. With the Fermi level at the valence-band top, the formation energy came out at 1.97 eV at a charge of +1. Counted from the valence-band top, the runs put the level (+1/0) at 0.10 eV.", "The remaining notes are on the crystal's structure and ground state.", "The crystal's relaxation moved far from the starting structure.", "Its volume ends 6% larger than in the measured structure from which it began, which is beyond the usual error.", "Spin–orbit coupling narrows the gap in r²SCAN little, if at all. In our tests on such compounds of Pb, Bi or Po, that gap was typically 20 to 30% narrower than HSE06's, which may itself be too wide."]}, "run_times": {"this_property": ["Our DFT code, r²SCAN single point (64 atoms, 8 k-points): 16 s on 16 vCPUs (AMD EPYC).", "Our DFT code, HSE06 single point with band energies (64 atoms, 4 k-points, bands at 2 k-points): 8.0 min on 32 vCPUs (AMD EPYC).", "Our DFT code, r²SCAN single point with band energies (64 atoms, 3×3×3 k-mesh, bands at 4 k-points): 22 s on 16 vCPUs (AMD EPYC).", "Our DFT code, r²SCAN DFPT Γ-point phonons, permittivity and Born charges with their ground state (64 atoms, 18 k-points, further k-points of its own for the field's response): 14 min on 16 vCPUs (AMD EPYC).", "pydefect, finite-size charge corrections, 11 runs: 2 to 3 s each on 4 vCPUs (AMD EPYC), summing to 26 s.", "Its runs, timed or not, include those on the perfect crystal, and any on an element, but not those behind its hull of competing phases."]}}